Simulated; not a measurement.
{"formula": "Ba4PdP", "space_group": "C2/m", "property": "magnetic ground state among collinear orders", "method": {"name": "r²SCAN+rVV10", "program": "dft", "known_error": "On metals with no moment on V to Ni or in an f shell in our tests, it told rightly whether a magnet has a net moment or is an antiferromagnet in 4 of 7, gave moments to 7 of 18 that have no magnetic order, and made weak magnets' moments several times too large. Its competing phases and elements may have used any of our builds. Put on one zero, their energies agreed within 0.13 meV per atom in nine of ten, but about one magnetic run in fifty ended in another state."}, "notes": ["The moments are spins alone, and a site's is that within a sphere whose radius is about 0.4 of its atom's shortest bond.", "A label such as Ba1 counts that element's sites, in the structure's order.", "The polarisation is averaged over about 0.1 eV."], "caution": "Some of these results are doubtful; see the notes after them.", "structure": {"cell": {"a": 17.254, "b": 4.586, "c": 8.042, "beta": 115.85}, "sites": [["Ba", "4i", 0.109, 0, 0.7726], ["Ba", "4i", 0.3879, 0, 0.7204], ["Pd", "2a", 0, 0, 0], ["P", "2d", 0, 0.5, 0.5]], "relaxed_in": "r²SCAN+rVV10", "starting_structure": "a calculated one from the Alexandria database"}, "values": {"magnetic_order": "ferromagnetic", "kind_of_order_is_decided_in_this_method": false, "net_moment_μB_per_formula_unit": 0.63, "magnetisation_T": 0.026, "site_moments_μB": {"Ba1": 0.04}, "spin_polarisation_at_fermi_level_percent": 33, "list_of_orders": [{"order": "parallel spins", "energy_meV_per_magnetic_atom": 0}, {"order": "no moments", "energy_meV_per_magnetic_atom": 13.8}]}, "ground_state": {"method": "r²SCAN+rVV10", "program": "dft", "energy_above_hull_meV_per_atom": 57}, "notes_on_the_results": {"notes": ["By their coarse meshes of k-points, the list's energies can be several meV off.", "The magnetic order is undecided, since no order with opposed spins was tried. The values are for parallel spins. DFT often gives a metal weak moments that the real one lacks, so this one's may not be real.", "This is the lowest state found from two collinear starts. The list's distances and energies, per magnetic atom, are from rougher runs with fewer k-points, on the structure relaxed from parallel spins. With the two compared states relaxed and with the full k-points, the best other state lies 11.2 meV per magnetic atom higher. Most of the moment lies outside the spheres of the atoms that count as magnetic, so these energies aren't couplings between those atoms' spins. The atoms that count as magnetic here are half of the Ba and all of the P."]}}